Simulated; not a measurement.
{"formula": "K2InSn2Cl7", "space_group": "Imm2", "property": "band gap", "method": {"name": "HSE06, without phonons or spin–orbit coupling, but for the values that name the coupling", "program": "dft", "known_error": "In our tests on 31 oxides and halides of Zn, Cd, Ga, In, Ge, Sn or Sb, HSE06's gap was nearly always narrower than the measured one, by 0.55 eV on average."}, "notes": ["The change that spin–orbit coupling makes to the gap is from HSE06 made self-consistent with it.", "If this is a halide perovskite, its gap with the coupling is far too narrow: in our tests by 0.5 eV with germanium, and in static cubic cells by 1.1 to 2.1 with tin and 1.5 with lead.", "Coordinates of k are in the reciprocal axes of the conventional cell."], "caution": "The crystal's structure or ground state is in some doubt; see the notes after the results.", "values": {"band_gap_eV": 2.84, "gap_type": "direct", "valence_top_at": "zone-boundary point k = (0.5, 0.5, 0.5)", "conduction_bottom_at": "zone-boundary point k = (0.5, 0.5, 0.5)", "least_direct_gap_eV": 2.84, "band_gap_with_spin_orbit_eV": 2.73, "least_direct_gap_with_spin_orbit_eV": 2.73}, "structure": {"cell": {"a": 5.576, "b": 23.839, "c": 6.042}, "sites": [["K", "4d", 0, 0.2817, 0], ["In", "2a", 0, 0, 0.4253], ["Sn", "4d", 0, 0.3891, 0.5659], ["Cl", "2b", 0, 0.5, 0.6634], ["Cl", "4d", 0, 0.1006, 0.0919], ["Cl", "4d", 0, 0.2673, 0.4937], ["Cl", "4d", 0, 0.4064, 0.1593]], "relaxed_in": "r²SCAN+rVV10", "starting_structure": "a calculated one from the Alexandria database"}, "ground_state": {"method": "r²SCAN+rVV10", "program": "dft", "energy_above_hull_meV_per_atom": 119, "band_gap_eV": 2.43, "band_gap_with_spin_orbit_eV": 2.31, "magnetic_order": "none"}, "notes_on_the_results": {"notes": ["The remaining notes are on the crystal's structure and ground state.", "The crystal's relaxation moved far from the starting structure."]}, "run_times": {"this_property": ["HSE06 single point with band energies, 2 runs (12 atoms): 6 s (9 k-points, bands at 1 k-point) and 14 s (25 k-points, bands at 3 k-points) on 16 vCPUs (AMD EPYC).", "HSE06+SOC single point with band energies (12 atoms, 9 k-points, bands at 1 k-point): 30 s on 16 vCPUs (AMD EPYC).", "Together these used 13 vCPU-minutes."]}}